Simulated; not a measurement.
{"formula": "V3O4F2", "space_group": "P-1", "property": "magnetocrystalline anisotropy and orbital moments", "method": {"name": "r²SCAN with spin–orbit coupling, by second variation with a local stand-in for r²SCAN's exchange–correlation kernel in the spins' response", "program": "dft", "known_error": "On insulators with first-row d³ or high-spin d⁵ ions in our tests, it missed the measured anisotropy by up to 0.35 meV per magnetic atom."}, "notes": ["The finest k-mesh has 1,536 points, with 112 empty bands and a smearing of 0.1 eV.", "An element's sites are numbered as they come in the structure.", "The remaining notes are on the crystal's structure and ground state.", "In our tests on oxides, the gap in r²SCAN with a U missed measured ones by 0.5 eV on average, and was about as often too wide as too narrow.", "r²SCAN+U can choose the wrong magnetic order, or give one to a crystal that really has none."], "caution": "Some of these results are doubtful; see the notes after them.", "values": {"anisotropy_constant_MJ_per_m3": null}, "structure": {"cell": {"a": 4.572, "b": 5.524, "c": 7.591, "alpha": 86.08, "beta": 89.93, "gamma": 90.05}, "sites": [["V", "1a", 0, 0, 0], ["V", "1e", 0.5, 0.5, 0], ["V", "2i", 0.0323, 0.6766, 0.3331], ["V", "2i", 0.448, 0.1754, 0.3441], ["O", "2i", 0.1894, 0.7016, 0.1033], ["O", "2i", 0.2102, 0.3729, 0.4396], ["O", "2i", 0.3001, 0.8813, 0.4396], ["O", "2i", 0.3105, 0.2003, 0.1099], ["F", "2i", 0.2082, 0.0253, 0.7618], ["F", "2i", 0.2972, 0.5362, 0.7592]], "relaxed_in": "r²SCAN+U (U = 1 eV on V)", "starting_structure": "a calculated one from the Materials Project"}, "ground_state": {"method": "r²SCAN+U", "program": "dft", "energy_above_hull_meV_per_atom": 18, "magnetic_order": "ferromagnetic"}, "notes_on_the_results": {"notes": ["None of the figures below is given as a value, since r²SCAN loses the gap that the crystal has in its ground state.", "Spin–orbit coupling is added to the collinear state by second variation. In r²SCAN the spin moments within atomic spheres are V1 1.54, V2 1.57, V3 1.43, V4 0.95, O1 −0.07, O2 −0.08, O3 −0.04, O4 −0.06 μB. This calculation leaves out the U, so its moments and gap differ from the ground state's. The net spin moment gives μ₀M = 0.61 T.", "The easiest direction comes out as [1 0.89 −0.18]. Spins along [0.78 −0.33 1] cost 0.0191 meV per magnetic atom more, and along [1 −0.90 −0.40], the hardest, 0.0437. The barrier between the first two is K = 0.096 MJ/m³, to within about 0.003 from the k-points and their smearing.", "Orbital moments within atomic spheres, in second variation, with the spins along [1 0.89 −0.18] and then along [0.78 −0.33 1], and positive where parallel to the atom's spin: V1 −0.030 and −0.029; V2 −0.035 and −0.011; V3 −0.037 and −0.030; V4 −0.021 and −0.022 μB.", "The remaining notes are on the crystal's structure and ground state.", "Another structure of this formula, one from the Materials Project in space group Pmn2_1, lies 17 meV per atom below the crystal."]}, "run_times": {"this_property": ["r²SCAN single point with force-theorem magnetic anisotropy, 3 runs (18 atoms, spin-polarised): from 47 s (80 k-points) to 3.7 min (192 k-points, 1,536-point k-mesh for the non-self-consistent bands) on 16 vCPUs, summing to 7.0 min.", "pymatgen, Ewald sums of magnetic dipoles: 1 s on 4 vCPUs (Intel Xeon).", "Together these used 1.9 vCPU-hours."]}}